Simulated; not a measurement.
{"step": "SiH2Cl* → SiHCl* + H*", "face": "TiSi(210)", "about": "Part of a network of reactions for the thermal atomic layer deposition of TiSi on itself. The slab was cut from the crystal at rev-vdW-DF2's lattice (a = 6.520, b = 3.632, c = 4.994 Å), and is 8.2 Å thick, with its lowest 56% of atoms held and Si outermost. In rev-vdW-DF2 it had the lowest surface energy of 38 endings of 9 low-index faces that aren't polar, each in its smallest cell, at chemical potentials midway between those of the film's equilibria with its two neighbouring solids. In rev-vdW-DF2's tests of this slab with Cl, CO and an adatom, a finer k-mesh than the energies' moved an energy of adsorption by up to 0.005 eV (0.3%), a wider cell (where the site was the same) by 0.006 eV (0.4%), and more held layers by 0.03 eV (1.6%), where the percentages are of those energies' mean size.", "method": "Plane-wave PAW DFT in our DFT code. rev-vdW-DF2 made the structures and vibrations, from starts that learned potentials proposed, and r²SCAN+rVV10, optB88-vdW and RPBE are single points on those structures. optB88-vdW is close kin to rev-vdW-DF2, so their agreement shows little, and RPBE has no dispersion, so it binds large fragments too weakly. A star marks what is adsorbed. Each fragment is alone in its cell on a clean face, where a film that grows is crowded and rough. Energies are electronic, with no zero-point energy unless they say so. The slab is Ti32Si32, with its lowest 36 atoms held, in a cell of 0.97 nm² by 25 Å, with a dipole correction. Its k-mesh is 2×2 shifted for structures and 3×3 shifted for energies, which are extrapolated from a Gaussian smearing of 0.2 eV. Each energy had a search for lower electronic states. rev-vdW-DF2's also tested for a magnet, and the other methods have spin only where it found one. Wavenumbers are with the slab held still, so by the reduced mass the stretch of a bond to one of its atoms is too low, by up to about half where that atom is much the lighter. Reactants and products are each at their lowest found, and apart, from runs that aren't among those timed here. Atoms count as bonded within 1.22 times the sum of their covalent radii plus 0.1 Å, and hollows of different stacking aren't told apart.", "search": "The learned potential PET-MAD began 18 scans and 40 guesses with the bonds half made, and refined the lowest, which it also tried at 24 other places. Another learned potential climbed from 32 copies of the lowest tops. DFT tried 3 of the lowest paths, and a lower one may exist. Moves between sites and conformers are taken to be faster than the step. One calculator jumped between all these structures, which is the likely cause of any warning on its trajectory's energy.", "known_errors": ["Against 15 barriers of small molecules on Ru, Rh, Ir and NiAl, derived from measurements (three are those of functionals that match molecular beams, one of them RPBE), the mean absolute error was 0.41 eV (46% of the mean size) in rev-vdW-DF2, 0.50 (55%) in r²SCAN+rVV10, 0.35 (39%) in optB88-vdW and 0.16 (18%) in RPBE. On average rev-vdW-DF2 put the 7 from the gas 0.56 eV (77%) too low, the 5 splittings on the surface 0.29 eV (31%) too low and the 3 recombinations 0.28 eV (22%) too high. In rev-vdW-DF2, 29 differences between them of over 0.2 eV (0.87 on average) were 58% off, and 86% had the right sign. So rev-vdW-DF2 missed our pass mark (0.2 eV and 25%, with differences under 50% off and 85% right in sign). RPBE met it. Trends between faces are barely tested. No measured case had a halogen, a precursor or a large ligand, or was on Mo or a silicide.", "A random 162 steps were searched again on PET-MAD alone, about three times as hard and from another seed. In rev-vdW-DF2 its top was over 0.1 eV lower (about 14% of a typical barrier) in 24, and that much higher in 11. Only 10 of the lower ones were converged saddles that lead to the products, and those were at most 0.5 eV lower.", "As a test of the program alone, VASP made r²SCAN+rVV10 single points on the same structures for 1099 steps of smaller fragments without spin. Its barriers differed from our DFT code's by a mean 0.004 eV (0.6% of their mean size), and by at most 0.03."], "outcome": "The top is a saddle that was converged on DFT's forces, with a negative curvature along its mode. DFT relaxations from its two sides gave the structures before and after it. Those could stop at 0.05 eV/Å, so either may be a shelf and no true minimum.", "top_above_the_reactants_eV": {"rev-vdW-DF2": 0.33, "r²SCAN+rVV10": 0.31, "optB88-vdW": 0.38, "RPBE": 0.32, "range": "0.07 eV, 21% of their mean size (0.07 eV without RPBE)"}, "reaction_energy_eV": {"rev-vdW-DF2": 0.09, "r²SCAN+rVV10": 0.1, "optB88-vdW": 0.12, "RPBE": 0.13, "range": "0.04 eV, 36% of their mean size (0.03 eV without RPBE)", "signs": "agree"}, "rates": {"about": "By transition-state theory, at kT/h over the highest in free energy of the top and the two sides, with no tunnelling, diffusion or count of equivalent paths. Where two fragments meet, a constant is per site, and is to be multiplied by both coverages. The adsorbate's atoms vibrate harmonically on a rigid slab, with imaginary modes and those under 50 cm⁻¹ raised to that, which understates the entropy of what is loosely bound.", "°C": [200, 300, 400], "forward": {"rev-vdW-DF2_zero_point_change_to_the_top_eV": -0.08, "rev-vdW-DF2_prefactor_over_the_top_at_300_°C_per_s": "8.8e+12", "log10_rate_constant_per_s": {"rev-vdW-DF2": [10.3, 10.8, 11.2], "r²SCAN+rVV10": [10.4, 10.9, 11.3], "optB88-vdW": [9.7, 10.3, 10.8], "RPBE": [10.3, 10.9, 11.2], "range": [0.7, 0.6, 0.5], "range_without_RPBE": [0.7, 0.6, 0.5]}}, "backward": {"rev-vdW-DF2_zero_point_change_to_the_top_eV": -0.05, "rev-vdW-DF2_prefactor_over_the_top_at_300_°C_per_s": "9.5e+12", "log10_rate_constant_per_s": {"rev-vdW-DF2": [10.9, 11.3, 11.6], "r²SCAN+rVV10": [11.1, 11.5, 11.8], "optB88-vdW": [10.7, 11.1, 11.4], "RPBE": [11.3, 11.7, 11.9], "range": [0.6, 0.6, 0.5], "range_without_RPBE": [0.4, 0.4, 0.4]}}}, "in_rev-vdW-DF2": {"apart": {"SiH2Cl*": "Si to 2 Si and 2 Ti; H to 1 Ti; Cl to 1 Ti", "H*": "H to 1 Si and 2 Ti", "SiHCl*": "Si to 1 Si and 2 Ti; Cl to 1 Ti"}, "along_the_path": {"before": {"eV_against_the_top_on_the_structures_mesh": -0.2, "parting_Si1–H2_Å": 1.58, "bonded": "Si to 1 Si and 2 Ti; H to 1 Ti; Cl to 1 Ti"}, "top": {"eV_against_the_top_on_the_structures_mesh": 0.0, "parting_Si1–H2_Å": 2.03, "bonded": "Si to 1 Si and 2 Ti; H to 1 Ti; Cl to 1 Ti"}, "after": {"eV_against_the_top_on_the_structures_mesh": -0.13, "parting_Si1–H2_Å": 2.63, "bonded": "Si to 1 Si and 2 Ti; H to 1 Si and 2 Ti; Cl to 1 Ti"}}, "at_the_top": {"bonds_to_the_slab_Å": {"Si1–Si(s)": [2.4], "Si1–Ti(s)": [2.45, 2.95], "H2–Ti(s)": [1.84], "Cl4–Ti(s)": [2.55]}, "own_bonds_Å": {"Si1–H3": 1.5, "Si1–Cl4": 2.22}, "bader_charge_e": -0.68, "bader_charges_e": {"Si1": 1.03, "H2": -0.37, "H3": -0.61, "Cl4": -0.73}, "work_function_eV": {"clean": 4.59, "with_it": 4.52}, "d_band_centre_of_the_bonded_atoms_when_clean_eV": 1.05, "largest_move_of_a_slab_atom_Å": 0.2, "wavenumbers_cm-1": "702i 82 96 165 231 294 358 461 471 710 1355 2108", "structure_Å": "Si1 0.00 0.00 1.43; H2 -1.42 1.27 0.74; H3 0.64 0.36 2.74; Cl4 -1.34 -1.60 2.20; Ti(s) -0.43 0.95 -0.78; Ti(s) -1.01 -2.19 -0.26; Si(s) 1.45 -1.28 0.01"}}, "run_times": ["a search for a fragment's poses with the learned potential PET-MAD (68 atoms): 105 s on 16 vCPUs (AMD EPYC).", "a search for a step's saddles with the learned potential PET-MAD (68 atoms): 520 s on 16 vCPUs (AMD EPYC).", "rev-vdW-DF2 search for a saddle and its ends in our DFT code, with the learned potential PET-MAD choosing the steps (68 atoms): 329 s on 16 vCPUs (AMD EPYC).", "rev-vdW-DF2 relaxation of a slab in our DFT code (64 atoms): 52 s on 16 vCPUs (Intel Xeon).", "rev-vdW-DF2 single point on a slab in our DFT code, with a search for lower electronic states, 3 runs (64 to 68 atoms): 60 to 227 s each on 16 vCPUs (AMD EPYC, Intel Xeon).", "r²SCAN+rVV10 single point on a slab in our DFT code, with a search for lower electronic states, 2 runs (64 to 68 atoms): 83 to 346 s each on 16 vCPUs (AMD EPYC, Intel Xeon).", "optB88-vdW single point on a slab in our DFT code, with a search for lower electronic states, 2 runs (64 to 68 atoms): 35 to 72 s each on 16 vCPUs (AMD EPYC, Intel Xeon).", "RPBE single point on a slab in our DFT code, with a search for lower electronic states, 2 runs (64 to 68 atoms): 24 to 32 s each on 16 vCPUs (AMD EPYC, Intel Xeon).", "searches for saddles and their ends with a learned potential, and not DFT (68 atoms): 25 s on one shared H100.", "rev-vdW-DF2 force constants of an adsorbate by finite differences in our DFT code (68 atoms): 480 s on 16 vCPUs (Intel Xeon)."]}